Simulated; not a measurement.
{"material": "AlN with Zn on 12.5% of the cation sites and Ti on 12.5% of the cation sites, stress-free", "series": ["AlN with 6 X on cation sites and 6 Ti on cation sites, in a cell of 48 formula units, stress-free: the element X changes", "AlN with n Zn on cation sites and n Ti on cation sites, in a cell of 48 formula units, stress-free: the number n changes", "AlN with 6 Zn on cation sites and 6 X on cation sites, in a cell of 48 formula units, stress-free: the element X changes"], "method": "Plane-wave PAW DFT in our DFT code, with static nuclei, in a neutral periodic cell of 48 formula units, Al36Zn6Ti6N48. Structures were searched with the learned potential PET-MAD, which also proposed the steps, and relaxed on r²SCAN+rVV10's forces at the k-point (¼, ¼, ¼). Values in r²SCAN, PBEsol and LDA are each relaxed again in that functional, on its own lattice, and HSE06's are single points on the r²SCAN+rVV10 structures. Energies, gaps and charges are taken on four k-points that include Γ, after a search for lower electronic states, which also tries spin in the main method, and in the others if the gap is narrow. A gap is between the last filled and the first empty level there, a defect's included. The smooth cutoff is centred at 570 eV, or 510 eV in HSE06. The cell's size and c/a are free, and it keeps its hexagonal or cubic shape. The cations are in one fixed quasi-random arrangement. Coordinations are Hoppe's effective ones, with their weighted bond lengths. The layered structure is the wurtzite's own cell, relaxed with each column's mean buckling held at zero, so it needn't be a minimum. Rock salt and zinc blende have a quasi-random arrangement of their own. Two cells' levels are lined up by the mean electrostatic potential at their N atoms. There is no vibrational, surface or interface energy.", "known_errors": ["The checks against measurements give mean differences, for r²SCAN+rVV10 unless another method is named. Our marks were set beforehand. A value's is in brackets, and changes between compositions or stresses have to be within 50% of their size, with 80% going the right way.", "The lattice constant a, against AlScN and GaScN films: 0.8% off on 13 values (mark 1%); the changes are 31% off; 9 of 9 go the right way. This met our marks.", "The ratio c/a, against AlScN, AlBN, GaScN and ZnMgO films: 0.9% off on 20 values (mark 1.5%); the changes are 33% off; 12 of 12 go the right way. This met our marks.", "The HSE06 gap, against AlScN, AlBN, AlYN and ZnMgO films: 12% off on 13 values (mark 10%); the changes are 39% off; 7 of 8 go the right way. This missed our marks.", "The dopant's share past which rock salt is lower than wurtzite, against where it first appears in films: 33% off on 4 values (mark 25%). This missed our marks. It's 49% against 35 to 40% in AlScN, 37% against 58% in ZnMgO, and 19% against 30% in AlCrN.", "Other dopants weren't checked, nor the effects of vacancies or strain.", "VASP's r²SCAN+rVV10 differs by 1% on 7 energies (of 339 meV per formula unit on average).", "In undoped crystals, on 33 energies (of 350 meV per formula unit on average), the differences from the RPA are 3% for r²SCAN+rVV10, 5% for r²SCAN, 9% for PBEsol, 6% for LDA and 4% for HSE06.", "A doped cell's stress-free phases are searched twice, the second time harder. So a lower form may remain.", "Another quasi-random arrangement of the dopants changed 36 energies between phases by 5% on average, and 27 meV per formula unit at most."], "energy_over_the_wurtzite_phase_meV_per_formula_unit": {"layered hexagonal (held flat)": {"r²SCAN+rVV10": 154.9, "r²SCAN": 165.9, "PBEsol": 124.3, "LDA": 118.7, "HSE06": 155.8, "methods_agree_on_the_sign": "yes"}, "rock salt": {"r²SCAN+rVV10": 245.4, "r²SCAN": 290.7, "PBEsol": 169.2, "LDA": 152.7, "HSE06": 250.8, "methods_agree_on_the_sign": "yes"}, "zinc blende": {"r²SCAN+rVV10": 12.4, "r²SCAN": 12.9, "PBEsol": 9.3, "LDA": 8.8, "HSE06": 18.1, "methods_agree_on_the_sign": "yes"}}, "lowest_of_these": {"r²SCAN+rVV10": "wurtzite", "r²SCAN": "wurtzite", "PBEsol": "wurtzite", "LDA": "wurtzite", "HSE06": "wurtzite"}, "changes": {"from": "AlN, stress-free", "the layered hexagonal (held flat) phase's energy over the wurtzite phase's, in meV per formula unit": {"r²SCAN+rVV10": -62.5, "r²SCAN": -61.5, "PBEsol": -60.4, "LDA": -62.5, "HSE06": -60.1, "methods_agree_on_the_sign": "yes"}, "the rock salt phase's energy over the wurtzite phase's, in meV per formula unit": {"r²SCAN+rVV10": -55.5, "r²SCAN": -51.5, "PBEsol": -39.5, "LDA": -41.3, "HSE06": -39.6, "methods_agree_on_the_sign": "yes"}, "the zinc blende phase's energy over the wurtzite phase's, in meV per formula unit": {"r²SCAN+rVV10": -35.5, "r²SCAN": -35.4, "PBEsol": -35.2, "LDA": -36.3, "HSE06": -34.2, "methods_agree_on_the_sign": "yes"}, "the wurtzite phase's gap, in eV": {"r²SCAN+rVV10": -3.46, "r²SCAN": -3.46, "PBEsol": -2.88, "LDA": -3.23, "HSE06": -3.25, "methods_agree_on_the_sign": "yes"}, "the wurtzite phase's last filled and first empty levels, in eV": {"HSE06": [1.28, -1.97]}}, "phases": {"wurtzite": {"search": "PET-MAD relaxed 51 starts, of which 51 kept this phase, and r²SCAN+rVV10 refined 2.", "r²SCAN+rVV10": {"a_A": 3.153, "c_A": 5.002, "c_over_a": 1.586, "mean_u": 0.3842, "least_and_most_buckling_of_a_column_A": [0.44, 0.66], "volume_per_cation_site_A3": 21.54, "by_element": {"Al": {"coordination": 3.9, "bond_A": 1.89, "bader_charge_e": 2.5}, "Ti": {"coordination": 3.9, "bond_A": 1.922, "bader_charge_e": 2.04}, "Zn": {"coordination": 3.9, "bond_A": 2.021, "bader_charge_e": 1.11}, "N": {"coordination": 3.9, "bond_A": 1.905, "bader_charge_e": -2.27}}}, "r²SCAN": {"a_A": 3.157, "c_A": 5.012}, "PBEsol": {"a_A": 3.159, "c_A": 5.005}, "LDA": {"a_A": 3.134, "c_A": 4.961}, "gap_eV": {"r²SCAN+rVV10": 1.43, "r²SCAN": 1.44, "PBEsol": 1.23, "LDA": 1.19, "HSE06": 2.38}}, "layered hexagonal (held flat)": {"r²SCAN+rVV10": {"a_A": 3.329, "c_A": 4.218, "c_over_a": 1.267, "mean_u": 0.5, "least_and_most_buckling_of_a_column_A": [0.0, 0.0], "volume_per_cation_site_A3": 20.24, "by_element": {"Al": {"coordination": 4.5, "bond_A": 1.946, "bader_charge_e": 2.52}, "Ti": {"coordination": 4.6, "bond_A": 1.977, "bader_charge_e": 2.06}, "Zn": {"coordination": 4.7, "bond_A": 2.069, "bader_charge_e": 1.16}, "N": {"coordination": 4.5, "bond_A": 1.962, "bader_charge_e": -2.29}}}, "r²SCAN": {"a_A": 3.333, "c_A": 4.227}, "PBEsol": {"a_A": 3.337, "c_A": 4.219}, "LDA": {"a_A": 3.311, "c_A": 4.177}, "gap_eV": {"r²SCAN+rVV10": 0.7, "r²SCAN": 0.72, "PBEsol": 0.48, "LDA": 0.4, "HSE06": 1.66}, "last_filled_and_first_empty_levels'_shifts_from_the_wurtzite_phase_eV": {"HSE06": [0.96, 0.24]}}, "rock salt": {"search": "PET-MAD relaxed 51 starts, of which 51 kept this phase, and r²SCAN+rVV10 refined 2.", "r²SCAN+rVV10": {"a_A": 4.102, "volume_per_cation_site_A3": 17.26, "by_element": {"Al": {"coordination": 5.9, "bond_A": 2.032, "bader_charge_e": 2.54}, "Ti": {"coordination": 5.8, "bond_A": 2.051, "bader_charge_e": 2.1}, "Zn": {"coordination": 5.9, "bond_A": 2.13, "bader_charge_e": 1.21}, "N": {"coordination": 5.9, "bond_A": 2.044, "bader_charge_e": -2.32}}}, "r²SCAN": {"a_A": 4.108}, "PBEsol": {"a_A": 4.108}, "LDA": {"a_A": 4.073}, "gap_eV": {"r²SCAN+rVV10": 1.06, "r²SCAN": 1.08, "PBEsol": 0.79, "LDA": 0.72, "HSE06": 2.0}, "last_filled_and_first_empty_levels'_shifts_from_the_wurtzite_phase_eV": {"HSE06": [0.23, -0.14]}}, "zinc blende": {"search": "PET-MAD relaxed 51 starts, of which 51 kept this phase, and r²SCAN+rVV10 refined 2.", "r²SCAN+rVV10": {"a_A": 4.418, "volume_per_cation_site_A3": 21.56, "by_element": {"Al": {"coordination": 4.0, "bond_A": 1.892, "bader_charge_e": 2.49}, "Ti": {"coordination": 3.9, "bond_A": 1.916, "bader_charge_e": 2.02}, "Zn": {"coordination": 3.9, "bond_A": 2.022, "bader_charge_e": 1.08}, "N": {"coordination": 3.9, "bond_A": 1.906, "bader_charge_e": -2.26}}}, "r²SCAN": {"a_A": 4.424}, "PBEsol": {"a_A": 4.424}, "LDA": {"a_A": 4.388}, "gap_eV": {"r²SCAN+rVV10": 1.97, "r²SCAN": 1.98, "PBEsol": 1.69, "LDA": 1.68, "HSE06": 2.82}, "last_filled_and_first_empty_levels'_shifts_from_the_wurtzite_phase_eV": {"HSE06": [-0.27, 0.17]}}}, "r²SCAN+rVV10_structure_of_the_wurtzite_phase": {"cell_A": [[9.46, 0.0, 0.0], [0.0, 10.924, 0.0], [0.0, 0.0, 10.004]], "fractional_positions": {"Al": "0.9969 0.0014 0.9993; 0.1635 0.2500 0.0005; 0.0025 0.1639 0.2519; 0.1644 0.4114 0.2520; 0.9998 0.9997 0.5023; 0.1661 0.2464 0.5042; 0.0004 0.1667 0.7496; 0.1627 0.4134 0.7498; 0.9998 0.4983 0.9964; 0.9989 0.6680 0.2551; 0.1656 0.9240 0.2549; 0.9989 0.5009 0.5057; 0.1608 0.7554 0.5053; 0.9961 0.6665 0.7473; 0.1660 0.9190 0.7468; 0.3313 0.1659 0.2515; 0.4994 0.4106 0.2506; 0.5005 0.2456 0.5046; 0.3303 0.4966 0.0008; 0.5042 0.7519 0.9931; 0.5005 0.9262 0.2556; 0.5024 0.7564 0.5035; 0.5007 0.9166 0.7500; 0.8346 0.2479 0.9956; 0.6660 0.1624 0.2534; 0.6675 0.9990 0.5009; 0.8338 0.2448 0.5036; 0.6676 0.1642 0.7467; 0.8333 0.4149 0.7504; 0.6677 0.5004 0.9935; 0.8328 0.7536 0.9955; 0.8341 0.9226 0.2536; 0.6687 0.4990 0.5058; 0.8360 0.7538 0.5035; 0.6692 0.6679 0.7494; 0.8343 0.9184 0.7506", "Ti": "0.1639 0.7527 0.9906; 0.5000 0.2490 0.9935; 0.3316 0.6688 0.2406; 0.3323 0.4980 0.4993; 0.8352 0.4136 0.2475; 0.6691 0.6697 0.2480", "Zn": "0.3395 0.9981 0.0003; 0.3331 0.0018 0.5029; 0.3334 0.1626 0.7476; 0.5029 0.4139 0.7480; 0.3345 0.6717 0.7476; 0.6674 0.9965 0.0005", "N": "0.9993 0.0016 0.1901; 0.1627 0.2508 0.1915; 0.9990 0.1660 0.4403; 0.1596 0.4168 0.4401; 0.9988 0.0026 0.6911; 0.1547 0.2547 0.6892; 0.9996 0.1674 0.9418; 0.1648 0.4178 0.9426; 0.0026 0.5022 0.1908; 0.1602 0.7528 0.1908; 0.9982 0.6642 0.4425; 0.1527 0.9114 0.4382; 0.9980 0.5001 0.6938; 0.1538 0.7531 0.6927; 0.9943 0.6621 0.9410; 0.1562 0.9144 0.9392; 0.3321 0.0002 0.2047; 0.5027 0.2484 0.1933; 0.3325 0.1817 0.4370; 0.5070 0.4171 0.4395; 0.3329 0.9875 0.6994; 0.5106 0.2447 0.6871; 0.3302 0.1767 0.9536; 0.4988 0.4228 0.9558; 0.3315 0.4954 0.1977; 0.5019 0.7540 0.1905; 0.3319 0.6724 0.4358; 0.5120 0.9119 0.4389; 0.3218 0.4960 0.6816; 0.5120 0.7505 0.6874; 0.3356 0.6639 0.9637; 0.5028 0.9062 0.9348; 0.6688 0.0005 0.2030; 0.8340 0.2477 0.1906; 0.6691 0.1671 0.4413; 0.8347 0.4151 0.4393; 0.6702 0.9993 0.6900; 0.8346 0.2506 0.6918; 0.6718 0.1736 0.9362; 0.8340 0.4161 0.9451; 0.6648 0.4988 0.1906; 0.8372 0.7524 0.1911; 0.6696 0.6650 0.4379; 0.8351 0.9161 0.4426; 0.6797 0.5061 0.6902; 0.8335 0.7511 0.6914; 0.6697 0.6652 0.9447; 0.8448 0.9118 0.9376"}}, "run_times": ["one phase's search with PET-MAD, and its r²SCAN+rVV10 relaxations in our DFT code, 6 runs (96 atoms): 75 to 205 s each on 8 vCPUs (AMD EPYC).", "one route's r²SCAN+rVV10 relaxations and elastic bands in our DFT code, with starts and steps from PET-MAD (96 atoms): 503 s on 8 vCPUs (AMD EPYC).", "r²SCAN+rVV10 single points in our DFT code, with a search for lower electronic states and Bader charges (96 atoms): 1,471 s on 16 vCPUs (Intel Xeon).", "the phases, bands and saddle relaxed again in r²SCAN, in our DFT code, with steps from PET-MAD (96 atoms): 526 s on 8 vCPUs (Intel Xeon).", "r²SCAN single points in our DFT code, with a search for lower electronic states (96 atoms): 126 s on 16 vCPUs (AMD EPYC).", "the phases, bands and saddle relaxed again in PBEsol, in our DFT code, with steps from PET-MAD (96 atoms): 478 s on 8 vCPUs (Intel Xeon).", "PBEsol single points in our DFT code, with a search for lower electronic states (96 atoms): 126 s on 16 vCPUs (AMD EPYC).", "the phases, bands and saddle relaxed again in LDA, in our DFT code, with steps from PET-MAD (96 atoms): 236 s on 8 vCPUs (AMD EPYC).", "LDA single points in our DFT code, with a search for lower electronic states (96 atoms): 295 s on 16 vCPUs (Intel Xeon).", "HSE06 single points in our DFT code, with a search for lower electronic states (96 atoms): 1,936 s on 16 vCPUs (AMD EPYC)."]}